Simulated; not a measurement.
{"formula": "V5O9", "space_group": "P-1", "property": "relaxed structure and ground state", "method": {"name": "r²SCAN+rVV10", "program": "dft", "in_general": "The crystal is relaxed with density functional theory in a plane-wave PAW code, using r²SCAN+rVV10, with spin. That is r²SCAN, a meta-GGA functional, with the nonlocal rVV10 term for dispersion forces. DFT starts from a learned potential's guess (PET-MAD or PET-OMat) where that lies near the starting structure, and from the starting structure too where the guess goes far. A few collinear magnetic orders are tried wherever a moment survives, and the relaxation keeps the starting symmetry unless such an order lowers it. All this is at 0 K, for perfectly ordered crystals, without zero-point energy, spin–orbit coupling or a Hubbard U.", "caveats": ["The ground state's runs didn't search the filling of the open d or f shell, so a state of lower energy, perhaps with a gap, may have been missed."]}, "structure": {"cell": {"a": 5.468, "b": 6.965, "c": 8.346, "alpha": 69.4, "beta": 74.99, "gamma": 70.65}, "sites": [["V", "1a", 0, 0, 0], ["V", "1c", 0, 0.5, 0], ["V", "2i", 0.2766, 0.1784, 0.5765], ["V", "2i", 0.2799, 0.6769, 0.5783], ["V", "2i", 0.3419, 0.6656, 0.2022], ["V", "2i", 0.3503, 0.1575, 0.2047], ["O", "2i", 0.027, 0.6872, 0.7595], ["O", "2i", 0.0602, 0.7038, 0.4186], ["O", "2i", 0.0876, 0.6919, 0.0797], ["O", "2i", 0.2593, 0.9655, 0.1386], ["O", "2i", 0.2843, 0.9906, 0.8], ["O", "2i", 0.3111, 0.9697, 0.4595], ["O", "2i", 0.3755, 0.3492, 0.9778], ["O", "2i", 0.4063, 0.3504, 0.3236], ["O", "2i", 0.4188, 0.3654, 0.6343]], "relaxed_in": "r²SCAN+rVV10", "starting_structure": "a measured one from the Crystallography Open Database", "before_relaxation": {"space_group": "P-1", "cell": {"a": 5.472, "b": 7.002, "c": 8.352, "alpha": 69.5, "beta": 75.09, "gamma": 71.01}, "sites": [["V", "1a", 0, 0, 0], ["V", "1c", 0, 0.5, 0], ["V", "2i", 0.2776, 0.1763, 0.5753], ["V", "2i", 0.2829, 0.6731, 0.5795], ["V", "2i", 0.3466, 0.6634, 0.203], ["V", "2i", 0.35, 0.1549, 0.208], ["O", "2i", 0.0272, 0.6879, 0.7593], ["O", "2i", 0.063, 0.7005, 0.4184], ["O", "2i", 0.085, 0.6939, 0.0793], ["O", "2i", 0.2566, 0.9657, 0.1373], ["O", "2i", 0.2822, 0.9892, 0.8004], ["O", "2i", 0.3109, 0.9667, 0.4596], ["O", "2i", 0.3743, 0.3509, 0.977], ["O", "2i", 0.4056, 0.3499, 0.3226], ["O", "2i", 0.4173, 0.3655, 0.6333]]}}, "values": {"volume_Å3_per_atom": 9.89, "density_g_per_cm3": 4.78, "formation_energy_eV_per_atom": -2.721, "cohesive_energy_eV_per_atom": 6.31, "band_gap_eV": 0.0, "magnetic_order": "ferromagnetic", "net_spin_moment_μB_per_formula_unit": 7.0, "largest_atomic_spin_moment_μB": 1.28}, "measured": ["Measured at an unlisted temperature: a = 5.472 Å, b = 7.002 Å, c = 8.352 Å, α = 69.50°, β = 75.09° and γ = 71.01° (Journal of Solid State Chemistry, 1991; COD 1008536). The relaxed volume is 0.9% smaller. In the measured cell, the relaxed fractional coordinates put every atom within 0.03 Å of its measured place."], "notes_on_the_results": {"notes": ["Relaxed V₅O₉: space group P-1, 28 atoms in the primitive cell, 9.89 Å³ per atom, 4.78 g/cm³", "Neighbours: V1, V2, V3, V4, V5 and V6 have 6 O at 1.75 to 2.14 Å [VO₆ octahedron, uneven bonds, angles 76 to 107°]. O1, O2, O3, O4, O5 and O7 have 3 V at 1.75 to 2.08 Å. O6 and O8 have 4 V at 1.96 to 2.14 Å. O9 has 4 V at 1.96 to 2.12 Å. The shortest V–V distance is 2.77 Å.", "Formation energy: −2.721 eV per atom, from bcc V (space group Im-3m) and O₂ molecules.", "Magnetism: ferromagnetic, with a net moment of 7.00 μB per formula unit (μ₀M = 0.589 T). The moments within atomic spheres, whose radii are about 0.4 of each atom's shortest bond and so grow with it, are V1 1.25, V2 1.28, V3 0.89, V4 1.09, V5 1.12, V6 1.19, O1 −0.11, O2 −0.08, O3 −0.08, O4 −0.10, O5 −0.06, O7 −0.09 μB.", "This is the lowest state found from 48 collinear starts. On the structure relaxed from parallel spins, rougher runs with fewer k-points give the states these energies in meV per V, by the share of pairs that are opposed: parallel, 0; all of V3–V4 at 2.77 Å, none of V3–V6 at 2.95 Å, none of V4–V5 at 2.99 Å, none of V2–V4 at 3.41 Å, none of V4–V6 at 3.48 Å and none of V2–V5 at 3.55 Å, +21; none of V3–V4 at 2.77 Å, all of V3–V6 at 2.95 Å, none of V4–V5 at 2.99 Å, none of V2–V4 at 3.41 Å, none of V4–V6 at 3.48 Å and none of V2–V5 at 3.55 Å, +31. With each relaxed and with the full k-points, the best other state lies 18.1 meV per V higher. The list leaves out further states, from +45 up.", "Band gap (r²SCAN+rVV10): none, so it is a metal. The density of states at the Fermi level, averaged over about 0.1 eV, is 0.27 per eV per atom. Its spin polarisation is 100%, in favour of the majority spin. It is a half-metal: the minority spin has a gap of 3.33 eV, with the Fermi level 2.54 eV above the gap's lower edge."]}, "run_times": {"this_calculation": ["The learned potential PET-OMat, first guess at the structure, which DFT may not use (28 atoms): 11 s on 4 vCPUs (AMD EPYC).", "r²SCAN+rVV10 single point, 57 runs: from 7 s (28 atoms, 80 k-points, light settings) to 2.1 min (28 atoms, 378 k-points, spin-polarised) on 16 vCPUs, summing to 33 min.", "r²SCAN+rVV10 relaxation, 5 runs (spin-polarised): from 83 s (28 atoms, 160 k-points, 9 steps) to 8.1 min (28 atoms, 140 k-points, 9 steps) on 16 vCPUs, summing to 18 min.", "r²SCAN+rVV10 single point with band energies, 3 runs (28 atoms, 378 k-points, spin-polarised): from 47 s (bands at 37 k-points) to 96 s (bands at 202 k-points) on 16 vCPUs (AMD EPYC), summing to 3.7 min.", "Together these used 15 vCPU-hours."]}}